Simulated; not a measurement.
{"formula": "SrPtSn", "space_group": "C2/m", "property": "electric field gradients and quadrupole couplings", "method": {"name": "r²SCAN", "program": "dft", "known_error": "These runs use's own PAW data, which differ from the ground state's."}, "notes": ["The gradients are for atoms at rest. Vzz is the tensor's principal value of largest size. A coupling is the size of eQVzz/h, for the isotope's tabulated quadrupole moment Q (Stone, IAEA, INDC(NDS)-0833, 2021).", "Spin–orbit coupling is left out, which can move the gradients at and beside Pt and Sn. In our tests it moved some heavy elements' by next to nothing, and Bi's in Bi₂Se₃ by over half.", "We haven't compared a gradient at Pt with measurement, so the known error doesn't cover it."], "caution": "Some of these results are doubtful; see the notes after them.", "values": {"sites": {"Sr": {"Vzz_1e21_V_per_m2": -5.04, "asymmetry": 0.2, "isotope": "87Sr", "quadrupole_coupling_size_MHz": 37.2, "highest_NQR_line_MHz": 6.17}, "Pt": {"Vzz_1e21_V_per_m2": 30.4, "asymmetry": 0.54, "Vzz_axis": "at 79° to its shortest bond (to Sn)"}, "Sn": {"Vzz_1e21_V_per_m2": 17.1, "asymmetry": 0.9}}}, "structure": {"cell": {"a": 12.046, "b": 4.661, "c": 5.815, "beta": 100.73}, "sites": [["Sr", "4i", 0.1216, 0, 0.3215], ["Pt", "4i", 0.2024, 0, 0.8613], ["Sn", "4i", 0.4032, 0, 0.1775]], "relaxed_in": "r²SCAN", "starting_structure": "a calculated one from the Alexandria database"}, "ground_state": {"method": "r²SCAN", "program": "dft", "energy_above_hull_meV_per_atom": 40, "magnetic_order": "none"}, "notes_on_the_results": {"notes": ["By Löwdin's projections in the DFT code, Pt's d orbitals hold 9.12 electrons, and dxy + dx²−y² − (dxz + dyz)/2 − dz² is −0.14, with z along the axis of Vzz. These counts move charge from anions to cations, so they compare only between sites with like neighbours, and to about 0.03 electron. A positive imbalance makes Vzz more positive, but uneven p orbitals, which aren't counted, often outweigh it.", "The gradient at Pt is what is left of large parts that cancel.", "At Sr and Sn, a coarser mesh of k-points may change the gradient by up to a quarter, or by 0.04 × 10²¹ V/m² where it is small.", "Where the asymmetry is near 1, Vzz's sign and axis say little.", "The remaining notes are on the crystal's structure and ground state.", "The crystal lies 40 meV per atom above another structure of this formula, a measured one (COD 1535520) in space group Pnma."]}, "run_times": {"this_property": ["r²SCAN single point with electric field gradients (6 atoms, 2,592 k-points): 56 s on 16 vCPUs (Intel Xeon).", "r²SCAN single point with electric field gradients on a coarser k-mesh as a check (6 atoms, 1,440 k-points): 81 s on 4 vCPUs (Intel Xeon).", "r²SCAN single point (6 atoms, 576 k-points): 30 s on 4 vCPUs (Intel Xeon).", "Together these used 22 vCPU-minutes."]}}